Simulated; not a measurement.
{"series": "Core levels after a step on bare Pt(111): MCl₃ dissociates at its bond to Cl", "what_changes": "the central atom M", "about": "These values are gathered from the members' own records, and the series may have further members that aren't given here. A pair of members is compared in the methods that have both. The methods disagree on it if two put it in opposite orders, each by more than any stated margin, and it's otherwise too close to tell if one is within that margin. Signs are counted likewise. A percentage is null where the mean size is within the margin. Agreement between methods doesn't show that they're right.", "quantities": [{"quantity": "Cl 2p3/2 binding energy from the Fermi level, in eV", "methods_and_checks": ["Plane-wave PAW DFT in VASP 6.6.1, as the difference of total energies with and without a core hole, corrected on a surface for the hole's periodic images. Each functional takes the same structure, which r²SCAN+rVV10 in our DFT code relaxed, mostly from a learned potential's proposal. Each element's binding energies are tied to one measured line, so the functionals' agreement on their size shows little, and it's their changes between members that test them. The runs have a frozen core, and on our test molecules r²SCAN's 2p shifts of Al, Si, P and S were on average 6 to 7% larger than all-electron PySCF's, by up to 0.6 eV, and some metals' were off by as large a share or more. A small shift whose initial- and final-state parts nearly cancel can be off by a larger one. A member with unlike atoms of an element gives the sort that its note names. Unless the quantity names an element, that atom can be of another element from one member to the next, as the one that binds comes first. Outside metals each face has its own zero, its vacuum level, so a change of binding energy between faces includes that of their potentials, and spectra wouldn't show it as it stands. Members can differ in their site and coverage, and their own records have the known errors."], "members": [{"member": "Al (monomer)", "note": "2p3/2 of Cl, bonded to 3 Pt of the surface; its own record has a doubt; its sort is unchecked against measurements", "r²SCAN": 198.44, "RPBE": 198.54, "PBEsol": 198.6}, {"member": "B", "note": "2p3/2 of Cl, bonded to 3 Pt of the surface; its own record has a doubt; its sort is unchecked against measurements", "r²SCAN": 198.44, "RPBE": 198.55, "PBEsol": 198.6}], "agreement": {"margin": 0.1, "all methods": {"on_each_member's_sign": {"agree": 2, "disagree": 0}, "on_each_pair's_order": {"agree": 0, "disagree": 0, "too_close_to_tell": 1}}, "RPBE against r²SCAN": {"on_each_member's_sign": {"agree": 2, "disagree": 0}, "on_each_pair's_order": {"agree": 0, "disagree": 0, "too_close_to_tell": 1}, "mean_difference": 0.105, "mean_absolute_difference_as_percent_of_the_mean_size": 0.1, "mean_absolute_difference_in_changes_between_members_as_percent_of_their_mean_size": null}, "PBEsol against r²SCAN": {"on_each_member's_sign": {"agree": 2, "disagree": 0}, "on_each_pair's_order": {"agree": 0, "disagree": 0, "too_close_to_tell": 1}, "mean_difference": 0.16, "mean_absolute_difference_as_percent_of_the_mean_size": 0.1, "mean_absolute_difference_in_changes_between_members_as_percent_of_their_mean_size": null}}}, {"quantity": "shift from the substrate's own line, of a surface atom that the species has changed, in eV", "methods_and_checks": ["Plane-wave PAW DFT in VASP 6.6.1, as the difference of total energies with and without a core hole, corrected on a surface for the hole's periodic images. Each functional takes the same structure, which r²SCAN+rVV10 in our DFT code relaxed, mostly from a learned potential's proposal. Each element's binding energies are tied to one measured line, so the functionals' agreement on their size shows little, and it's their changes between members that test them. The runs have a frozen core, and on our test molecules r²SCAN's 2p shifts of Al, Si, P and S were on average 6 to 7% larger than all-electron PySCF's, by up to 0.6 eV, and some metals' were off by as large a share or more. A small shift whose initial- and final-state parts nearly cancel can be off by a larger one. A member with unlike atoms of an element gives the sort that its note names. Unless the quantity names an element, that atom can be of another element from one member to the next, as the one that binds comes first. Outside metals each face has its own zero, its vacuum level, so a change of binding energy between faces includes that of their potentials, and spectra wouldn't show it as it stands. Members can differ in their site and coverage, and their own records have the known errors."], "members": [{"member": "Al (monomer)", "note": "4f7/2 of surface Pt bonded to 9 Pt, and to Al of the species; its own record has a doubt; its sort is unchecked against measurements", "r²SCAN": 0.1, "RPBE": 0.05, "PBEsol": 0.02}, {"member": "B", "note": "4f7/2 of surface Pt bonded to 9 Pt, and to B of the species; its own record has a doubt; its sort is unchecked against measurements", "r²SCAN": 0.2, "RPBE": 0.15, "PBEsol": 0.12}], "agreement": {"margin": 0.1, "all methods": {"on_each_member's_sign": {"agree": 1, "disagree": 0, "too_close_to_tell": 1}, "on_each_pair's_order": {"agree": 0, "disagree": 0, "too_close_to_tell": 1}}, "RPBE against r²SCAN": {"on_each_member's_sign": {"agree": 1, "disagree": 0, "too_close_to_tell": 1}, "on_each_pair's_order": {"agree": 0, "disagree": 0, "too_close_to_tell": 1}, "mean_difference": -0.05, "mean_absolute_difference_as_percent_of_the_mean_size": 33.3, "mean_absolute_difference_in_changes_between_members_as_percent_of_their_mean_size": null}, "PBEsol against r²SCAN": {"on_each_member's_sign": {"agree": 1, "disagree": 0, "too_close_to_tell": 1}, "on_each_pair's_order": {"agree": 0, "disagree": 0, "too_close_to_tell": 1}, "mean_difference": -0.08, "mean_absolute_difference_as_percent_of_the_mean_size": 53.3, "mean_absolute_difference_in_changes_between_members_as_percent_of_their_mean_size": null}}}]}